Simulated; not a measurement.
{"formula": "La5Si2Bi", "space_group": "I4/mcm", "property": "electric field gradients and quadrupole couplings", "method": {"name": "r²SCAN", "program": "dft", "known_error": "In our tests on 74 crystals, none a known magnet or with a U, 83 quadrupole couplings lay typically 10% from the measured ones, but small ones can be far off, and in four salts with nearly degenerate d orbitals Fe's Mössbauer splittings were mostly 1.6 to 3 times too large."}, "notes": ["The gradients are for atoms at rest. Vzz is the tensor's principal value of largest size. A coupling is the size of eQVzz/h, for the isotope's tabulated quadrupole moment Q (Stone, IAEA, INDC(NDS)-0833, 2021, and for Bi arXiv:2503.19488). A site's number counts its element's sites in the structure's order. The gradients are calculated with harder PAW data than usual, which can change the gradients at elements other than Bi by about a tenth.", "Spin–orbit coupling is left out, which can move the gradients at and beside Bi. In our tests it moved some heavy elements' by next to nothing, and Bi's in Bi₂Se₃ by over half.", "The gradients are those of the magnetic state, whose order, uneven filling of the orbitals or slight distortion can give a site a gradient or an asymmetry that the structure's symmetry forbids. Where it makes a site's atoms differ, the largest is given. An NQR line leaves out the hyperfine field of that order, which would split it.", "The remaining notes are on the crystal's structure and ground state.", "r²SCAN can give a metal moments that are too large, or that the real one lacks, and can choose the wrong order."], "caution": "Some of these results are doubtful; see the notes after them.", "values": {"sites": {"La1": {"Vzz_1e21_V_per_m2": 16.0, "asymmetry": 0.0, "isotope": "139La", "quadrupole_coupling_size_MHz": 79.6, "highest_NQR_line_MHz": 17.1}, "La2": {"Vzz_1e21_V_per_m2": 4.16, "asymmetry": 0.54, "isotope": "139La", "quadrupole_coupling_size_MHz": 20.7, "highest_NQR_line_MHz": 4.3}, "Si": {"Vzz_1e21_V_per_m2": 3.58, "asymmetry": 0.3}, "Bi": {"Vzz_1e21_V_per_m2": 13.3, "asymmetry": 0.0, "Vzz_axis": "along c (towards a neighbouring La)", "isotope": "209Bi", "quadrupole_coupling_size_MHz": 135, "highest_NQR_line_MHz": 22.5}}}, "structure": {"cell": {"a": 8.139, "c": 14.941}, "sites": [["La", "4c", 0, 0, 0], ["La", "16l", 0.1723, 0.6723, 0.1362], ["Si", "8h", 0.3854, 0.8854, 0], ["Bi", "4a", 0, 0, 0.25]], "relaxed_in": "r²SCAN", "starting_structure": "a calculated one from the Alexandria database"}, "ground_state": {"method": "r²SCAN", "program": "dft", "energy_above_hull_meV_per_atom": 16, "magnetic_order": "ferromagnetic"}, "notes_on_the_results": {"notes": ["By Löwdin's projections, Bi's p orbital along the axis of Vzz holds 1.22 electrons, and the two across it 1.28 each on average. These counts move charge from anions to cations, so they compare only between sites with like neighbours, and to about 0.03 electron. In our tests an imbalance of under 0.2 electron followed the gradient poorly.", "At La1, La2 and Si, a coarser mesh of k-points may change the gradient by up to a quarter, or by 0.04 × 10²¹ V/m² where it is small.", "The remaining notes are on the crystal's structure and ground state.", "Started from a learned potential's guess instead, DFT relaxes the crystal into another form, with space group I4/mcm and 31.46 Å³ per atom, which is 10 meV per atom lower.", "Another structure of this formula, one from Alexandria in space group I4/mcm too but with its atoms arranged differently, lies 10 meV per atom below the crystal.", "Spin–orbit coupling takes the ground state's density of states at the Fermi level from 0.67 to 0.95 per eV per atom. So large a change may come from a sharp peak, and is then unreliable."]}, "run_times": {"this_property": ["r²SCAN single point with electric field gradients, 2 runs (16 atoms, spin-polarised, 800 eV cutoff): 75 s (200 k-points) and 2.6 min (432 k-points) on 16 vCPUs.", "r²SCAN single point (16 atoms, 200 k-points, spin-polarised): 56 s on 16 vCPUs (AMD EPYC).", "Together these used 77 vCPU-minutes."]}}